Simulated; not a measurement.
{"formula": "Hg3Te2S", "space_group": "Cmc2_1", "property": "electric field gradients and quadrupole couplings", "method": {"name": "r²SCAN+rVV10", "program": "dft", "known_error": "These runs use's own PAW data, which differ from the ground state's."}, "notes": ["The gradients are for atoms at rest. Vzz is the tensor's principal value of largest size. A coupling is the size of eQVzz/h, for the isotope's tabulated quadrupole moment Q (Stone, IAEA, INDC(NDS)-0833, 2021). A site's number counts its element's sites in the structure's order.", "Spin–orbit coupling is left out, which can move the gradients at and beside Hg and Te. In our tests it moved some heavy elements' by next to nothing, and Bi's in Bi₂Se₃ by over half."], "caution": "Some of these results are doubtful; see the notes after them.", "values": {"sites": {"Hg1": {"Vzz_1e21_V_per_m2": -7.56, "asymmetry": 0.1, "Vzz_axis": "towards a neighbouring S", "isotope": "201Hg", "quadrupole_coupling_size_MHz": 70.7, "highest_NQR_line_MHz": 35.4}, "Hg2": {"Vzz_1e21_V_per_m2": -4.92, "asymmetry": 0.51, "Vzz_axis": "towards a neighbouring S", "isotope": "201Hg", "quadrupole_coupling_size_MHz": 46.0, "highest_NQR_line_MHz": 24.0}, "Te": {"Vzz_1e21_V_per_m2": -1.59, "asymmetry": 0.59}, "S": {"Vzz_1e21_V_per_m2": 1.67, "asymmetry": 0.73, "isotope": "33S", "quadrupole_coupling_size_MHz": 2.81, "highest_NQR_line_MHz": 1.52}}}, "structure": {"cell": {"a": 13.4, "b": 7.676, "c": 7.326}, "sites": [["Hg", "4a", 0, 0.1489, 0], ["Hg", "8b", 0.1555, 0.3214, 0.455], ["Te", "8b", 0.1626, 0.328, 0.8419], ["S", "4a", 0, 0.1563, 0.3481]], "relaxed_in": "r²SCAN+rVV10", "starting_structure": "a calculated one from the Alexandria database"}, "ground_state": {"method": "r²SCAN+rVV10", "program": "dft", "energy_above_hull_meV_per_atom": 28, "magnetic_order": "none"}, "notes_on_the_results": {"notes": ["At Te and S, a coarser mesh of k-points may change the gradient by up to a quarter, or by 0.04 × 10²¹ V/m² where it is small.", "We haven't compared a gradient at Hg1 and Hg2 with measurement, so the known error doesn't cover it.", "The remaining notes are on the crystal's structure and ground state.", "The ground state's bands, in r²SCAN+rVV10, touch or overlap only slightly, and that functional can close a real gap."]}, "run_times": {"this_property": ["r²SCAN+rVV10 single point with electric field gradients (12 atoms, 560 k-points): 2.6 min on 4 vCPUs (Intel Xeon).", "r²SCAN+rVV10 single point with electric field gradients on a coarser k-mesh as a check (12 atoms, 240 k-points): 2.0 min on 4 vCPUs (Intel Xeon).", "Together these used 18 vCPU-minutes."]}}